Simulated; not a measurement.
{"material": "amorphous SiO₂/largely crystalline HfO₂ with an oxide layer of 75% Ra and 25% Dy", "family": "dipole layers between amorphous silica and largely crystalline hafnia", "design": {"dopant": "Ra", "codopant": "Dy", "share": 25}, "added_cations_1e14_per_cm2": {"Dy": 1.81, "Ra": 5.44}, "method": "Learned potentials made this structure. NEP89 quenched the two films, and PET-MAD relaxed them, and then, with every mass set to 25 u, melted the middle of the stack at 5000 K, held it at 3200 K for 4.5 ps, cooled it to 1400 K in 9 ps and then to 100 K, and relaxed it. r²SCAN in our DFT code at 500 eV (PAW, Γ point, dipole correction) then relaxed it for up to 12 steps, towards 0.12 eV/Å. Atoms tagged 0 stayed where the potentials put them, and those tagged 2 moved as one body. The undoped stacks' and crystalline oxides' values were calculated beforehand in our DFT code, with the same PAW files. A threshold shift is the vacuum step of a blank, which is the same stack with a layer of HfO₂, less this stack's. The learned potential is poor for open 4f shells, so it melted Y in place of Dy, and only the DFT relaxation tells the two apart. There Dy is trivalent, with its 4f electrons held in the core, so their levels are left out of the gap.", "check_against_measurements": "This method missed its check: for six elements, differences between mean shifts were 0.32 V off, where 0.25 was allowed and predicting no change gives 0.44. That supports a large change's direction, and not its size. The other quantities are unchecked. Measured with Dy alone, in other stacks: about −0.25 V from a 1 nm cap, of which an unknown share reached the interface (Van Elshocht et al., Journal of Vacuum Science and Technology B 27, 209, 2009). No measured shift was compared for Ra.", "limits": "There is no silicon channel, gate metal or fixed charge, and the layer was put at the interface by hand. The potentials have no explicit long-range electrostatics. PET-MAD's energies favour large dipoles more than r²SCAN's do, so it probably exaggerates differences between layers. The slab's free faces can set its gap. The melt's height is fixed by an assumed volume for each oxide, which the added thickness mostly repeats.", "note": "This is one small glass. Its step scatters from glass to glass by 0.6 to 1.2 V, depending on the layer, so only the mean of many is a prediction. A state's shares are as our DFT code divides it among the atoms, and another division would give other shares.", "caution": "Some of these results are doubtful; see the notes after them.", "zero_of_the_shifts": "The blank only adds HfO₂ to HfO₂, which should shift nothing, yet its vacuum step lies 0.26 ± 0.05 V from that of the stack with no layer, for an unknown cause. So the zero of these shifts is unsure by about that much, and those from the blank were mostly more negative than the measured ones.", "threshold_shift_of_all_cells_V": {"mean": -1.025, "standard_error": 0.08, "cells": 124, "mean_from_the_stack_with_no_layer": -0.768}, "r2SCAN": {"vacuum_step_hafnia_less_silica_eV": -1.072, "slab_gap_eV": 3.905, "highest_filled_state_shares": {"Si": 0.0, "O": 0.89, "Hf": 0.03, "Ra": 0.08, "Dy": 0.0}, "lowest_empty_state_shares": {"Si": 0.02, "O": 0.5, "Hf": 0.03, "Ra": 0.44, "Dy": 0.01}, "threshold_shift_V": -0.86, "largest_force_left_eV_per_angstrom": 0.119, "dopants": {"Dy": {"effective_coordination_number": 4.75, "oxygen_bond_angstrom": 2.236, "share_of_its_oxygens_on_Si": 0.73, "share_of_its_oxygens_on_Hf": 0.36}, "Ra": {"effective_coordination_number": 5.5, "oxygen_bond_angstrom": 2.754, "share_of_its_oxygens_on_Si": 0.48, "share_of_its_oxygens_on_Hf": 0.59}}, "Si_O_Si_bridges": 44, "oxygens_on_one_Si": 9, "O_O_bonds": 0}, "structure_from_the_learned_potentials": {"cell_angstrom": [10.5, 10.5, 30.0], "elements": "Si O O O O Si Si O O O Si O Si O O Si Si O Si Si O O O O O O O Si O O Si O O O O O O O Si O Si Si O O Si O Si O O O O Si O O O O Si O O O Si O O Si O O Si O O Si Si Si O Hf Hf O O O O O O O O Hf O Hf O O O O O Hf O Hf O Hf O O O O O Hf Hf O O Hf Hf O O O O O Hf Hf O O O O Hf Hf O O O O Hf Hf O O O O Hf Hf O O Hf Hf O Hf Hf O O O Hf O O Ra O O O Dy O Ra Ra Ra Ra Ra O O O Dy O", "tags": "00000101101101110010101010110010110000110110010101101101111000011010010022122212111111222121212112212111221211122211112212211211122222211221221111111111111111111", "positions_angstrom": [[2.89, 8.423, 5.88], [7.888, 6.806, 6.228], [8.286, 2.009, 7.206], [9.665, 8.575, 5.732], [4.387, 8.602, 5.304], [5.651, 7.006, 13.742], [6.776, 9.222, 8.761], [3.069, 1.783, 10.188], [1.54, 6.514, 11.901], [8.072, 8.752, 7.897], [0.249, 10.259, 12.688], [8.011, 6.637, 10.681], [1.938, 3.24, 6.947], [7.205, 0.146, 9.395], [5.652, 6.231, 9.033], [9.378, 6.246, 9.884], [1.843, 8.073, 8.421], [3.144, 2.26, 6.467], [10.129, 5.817, 14.224], [1.388, 6.0, 6.422], [5.738, 1.875, 10.739], [4.971, 0.527, 5.715], [10.294, 7.57, 10.207], [1.742, 9.541, 5.522], [6.188, 4.981, 10.886], [8.966, 5.626, 8.416], [0.751, 6.49, 15.202], [5.68, 4.641, 9.371], [0.643, 9.047, 7.88], [0.4, 2.81, 6.643], [9.941, 1.446, 10.276], [2.182, 4.626, 6.184], [5.919, 7.193, 12.089], [9.198, 6.769, 13.353], [7.006, 9.18, 5.47], [5.868, 2.868, 6.159], [1.496, 6.551, 7.953], [10.315, 5.756, 6.124], [1.158, 7.86, 11.116], [6.374, 8.361, 10.046], [8.16, 8.385, 6.303], [7.112, 0.96, 10.775], [7.215, 0.138, 12.116], [10.125, 0.452, 6.252], [8.85, 5.644, 6.793], [0.555, 2.51, 10.727], [0.329, 9.528, 6.342], [2.232, 8.235, 9.967], [4.987, 1.571, 8.218], [8.426, 2.009, 10.624], [2.187, 4.213, 11.141], [9.874, 1.693, 7.224], [10.125, 0.129, 11.182], [1.134, 8.951, 12.272], [2.157, 7.042, 5.444], [6.729, 8.12, 14.342], [6.332, 6.755, 10.52], [0.319, 4.648, 13.199], [9.25, 4.899, 15.283], [5.635, 9.435, 7.634], [4.702, 1.822, 6.626], [6.578, 3.609, 8.52], [3.113, 8.473, 7.497], [0.934, 5.038, 11.729], [1.013, 0.867, 13.507], [1.97, 3.516, 8.532], [1.973, 2.998, 10.079], [10.328, 1.296, 8.709], [8.047, 4.34, 6.329], [4.557, 2.166, 9.652], [7.188, 3.207, 7.051], [5.518, 9.542, 6.021], [3.627, 2.09, 22.868], [0.126, 0.619, 24.261], [1.907, 7.709, 18.907], [7.122, 2.089, 22.872], [5.372, 4.577, 24.638], [5.377, 7.018, 24.689], [3.743, 8.97, 19.012], [5.378, 9.826, 24.634], [9.268, 6.759, 17.456], [7.115, 8.754, 18.964], [9.093, 0.742, 20.421], [3.559, 10.075, 20.628], [1.876, 0.656, 20.202], [10.486, 4.741, 20.58], [0.123, 4.617, 22.681], [0.121, 7.34, 22.876], [0.132, 9.868, 22.677], [1.044, 3.653, 16.198], [1.879, 9.823, 24.632], [5.256, 7.368, 19.429], [3.624, 4.618, 22.682], [3.728, 4.697, 20.551], [0.124, 2.092, 22.875], [7.113, 4.796, 20.568], [0.042, 8.919, 18.932], [3.625, 7.338, 22.878], [8.872, 4.577, 24.636], [0.379, 6.5, 19.706], [7.129, 7.336, 22.869], [0.193, 5.19, 17.068], [8.885, 7.364, 19.406], [1.874, 8.676, 20.985], [1.879, 1.765, 24.684], [3.627, 0.619, 24.259], [5.486, 2.235, 19.13], [8.871, 7.021, 24.696], [5.429, 8.734, 21.024], [4.012, 3.666, 18.874], [8.782, 5.946, 20.866], [3.631, 9.863, 22.677], [7.125, 5.87, 24.265], [8.873, 3.207, 23.163], [5.444, 3.391, 21.016], [4.9, 7.116, 17.369], [2.048, 8.549, 16.986], [8.871, 3.394, 20.946], [7.124, 0.621, 24.263], [8.874, 8.457, 23.16], [5.23, 0.72, 20.48], [1.872, 4.573, 24.637], [8.879, 9.83, 24.628], [7.078, 6.274, 19.078], [8.802, 2.186, 19.014], [1.874, 8.454, 23.16], [4.655, 1.374, 17.576], [1.892, 5.988, 17.648], [5.425, 5.901, 20.853], [5.372, 1.77, 24.691], [5.374, 3.209, 23.163], [5.378, 8.455, 23.162], [1.868, 7.015, 24.69], [7.125, 9.866, 22.68], [0.12, 5.869, 24.266], [7.145, 10.09, 20.463], [1.838, 3.875, 20.911], [1.875, 3.207, 23.161], [3.622, 5.868, 24.268], [8.847, 8.756, 21.005], [8.873, 1.77, 24.69], [7.126, 4.614, 22.681], [0.208, 10.032, 20.585], [7.132, 3.524, 18.847], [9.718, 1.414, 17.471], [2.134, 2.007, 17.815], [10.101, 3.971, 18.672], [4.338, 3.785, 9.505], [7.152, 0.959, 18.851], [2.965, 6.928, 15.956], [10.133, 5.055, 10.71], [6.846, 5.365, 16.644], [7.644, 4.079, 12.612], [10.115, 8.959, 16.148], [9.966, 2.227, 14.927], [5.668, 9.682, 16.701], [9.501, 9.712, 13.59], [4.196, 7.411, 14.271], [3.332, 6.512, 19.778], [7.931, 8.577, 12.583], [6.07, 5.485, 14.114]]}, "structure_after_r2SCAN": {"cell_angstrom": [10.5, 10.5, 30.0], "elements": "Si O O O O Si Si O O O Si O Si O O Si Si O Si Si O O O O O O O Si O O Si O O O O O O O Si O Si Si O O Si O Si O O O O Si O O O O Si O O O Si O O Si O O Si O O Si Si Si O Hf Hf O O O O O O O O Hf O Hf O O O O O Hf O Hf O Hf O O O O O Hf Hf O O Hf Hf O O O O O Hf Hf O O O O Hf Hf O O O O Hf Hf O O O O Hf Hf O O Hf Hf O Hf Hf O O O Hf O O Ra O O O Dy O Ra Ra Ra Ra Ra O O O Dy O", "tags": "00000101101101110010101010110010110000110110010101101101111000011010010022122212111111222121212112212111221211122211112212211211122222211221221111111111111111111", "positions_angstrom": [[2.89, 8.423, 5.88], [7.888, 6.806, 6.228], [8.286, 2.009, 7.206], [9.665, 8.575, 5.732], [4.387, 8.602, 5.304], [5.698, 6.948, 13.735], [6.776, 9.222, 8.761], [3.081, 1.713, 10.144], [1.584, 6.429, 11.837], [8.072, 8.752, 7.897], [0.301, 10.192, 12.629], [8.037, 6.612, 10.691], [1.938, 3.24, 6.947], [7.212, 0.146, 9.372], [5.632, 6.209, 9.037], [9.392, 6.216, 9.886], [1.843, 8.073, 8.421], [3.144, 2.26, 6.467], [10.214, 5.63, 14.198], [1.388, 6.0, 6.422], [5.756, 1.813, 10.754], [4.971, 0.527, 5.715], [10.323, 7.526, 10.191], [1.742, 9.541, 5.522], [6.209, 4.969, 10.892], [8.966, 5.626, 8.416], [0.86, 6.239, 15.165], [5.68, 4.627, 9.397], [0.643, 9.047, 7.88], [0.4, 2.81, 6.643], [9.957, 1.381, 10.285], [2.182, 4.626, 6.184], [5.932, 7.179, 12.082], [9.303, 6.638, 13.349], [7.006, 9.18, 5.47], [5.868, 2.868, 6.159], [1.496, 6.551, 7.953], [10.315, 5.756, 6.124], [1.187, 7.792, 11.102], [6.392, 8.326, 10.017], [8.16, 8.385, 6.303], [7.129, 0.895, 10.792], [7.222, -0.01, 12.076], [10.125, 0.452, 6.252], [8.85, 5.644, 6.793], [0.577, 2.446, 10.719], [0.329, 9.528, 6.342], [2.247, 8.222, 9.959], [4.987, 1.571, 8.218], [8.453, 1.939, 10.683], [2.227, 4.139, 11.11], [9.874, 1.693, 7.224], [10.158, 0.018, 11.113], [1.151, 8.85, 12.277], [2.157, 7.042, 5.444], [6.825, 8.018, 14.318], [6.341, 6.729, 10.525], [0.357, 4.5, 13.113], [9.32, 4.661, 15.182], [5.635, 9.435, 7.634], [4.702, 1.822, 6.626], [6.578, 3.609, 8.52], [3.113, 8.473, 7.497], [0.966, 4.958, 11.677], [1.117, 0.832, 13.324], [1.97, 3.516, 8.532], [1.99, 2.928, 10.062], [10.328, 1.296, 8.709], [8.047, 4.34, 6.329], [4.582, 2.126, 9.672], [7.188, 3.207, 7.051], [5.518, 9.542, 6.021], [3.784, 1.688, 22.775], [0.283, 0.218, 24.168], [2.071, 7.328, 18.812], [7.279, 1.687, 22.779], [5.528, 4.175, 24.544], [5.534, 6.616, 24.595], [3.909, 8.566, 18.931], [5.535, 9.424, 24.541], [9.377, 6.432, 17.384], [7.238, 8.366, 18.89], [9.284, 0.354, 20.322], [3.71, 9.683, 20.529], [2.027, 0.254, 20.112], [10.635, 4.363, 20.482], [0.28, 4.215, 22.587], [0.278, 6.939, 22.782], [0.288, 9.466, 22.583], [1.166, 3.43, 16.071], [2.036, 9.422, 24.538], [5.407, 6.98, 19.32], [3.78, 4.216, 22.589], [3.886, 4.335, 20.464], [0.281, 1.69, 22.781], [7.253, 4.4, 20.458], [0.218, 8.525, 18.837], [3.781, 6.936, 22.785], [9.029, 4.175, 24.543], [0.516, 6.123, 19.64], [7.285, 6.935, 22.776], [0.291, 4.889, 16.998], [9.01, 6.981, 19.319], [2.033, 8.281, 20.907], [2.035, 1.363, 24.591], [3.784, 0.217, 24.166], [5.629, 1.844, 19.042], [9.027, 6.619, 24.602], [5.573, 8.341, 20.944], [4.244, 3.386, 18.785], [8.923, 5.546, 20.772], [3.787, 9.461, 22.584], [7.282, 5.469, 24.172], [9.03, 2.805, 23.07], [5.6, 2.997, 20.94], [4.966, 6.644, 17.303], [2.293, 8.135, 16.886], [9.028, 2.998, 20.861], [7.28, 0.22, 24.17], [9.031, 8.055, 23.067], [5.356, 0.34, 20.41], [2.029, 4.171, 24.543], [9.035, 9.428, 24.535], [7.216, 5.884, 19.0], [8.949, 1.8, 18.94], [2.03, 8.052, 23.067], [4.698, 1.009, 17.566], [2.002, 5.622, 17.602], [5.578, 5.522, 20.772], [5.529, 1.368, 24.597], [5.53, 2.807, 23.07], [5.534, 8.053, 23.068], [2.025, 6.614, 24.597], [7.282, 9.465, 22.586], [0.276, 5.467, 24.173], [7.275, 9.695, 20.355], [1.993, 3.481, 20.797], [2.032, 2.805, 23.067], [3.778, 5.467, 24.174], [9.001, 8.366, 20.917], [9.029, 1.368, 24.597], [7.282, 4.213, 22.588], [0.371, 9.632, 20.49], [7.29, 3.143, 18.73], [9.875, 1.049, 17.394], [2.209, 1.885, 17.877], [10.257, 3.606, 18.584], [4.356, 3.744, 9.545], [7.299, 0.597, 18.817], [3.09, 6.473, 15.871], [10.157, 5.0, 10.661], [6.954, 5.01, 16.585], [7.817, 4.161, 12.59], [10.272, 8.73, 16.152], [10.021, 2.0, 14.866], [5.289, 9.265, 16.469], [9.565, 9.702, 13.58], [4.271, 7.415, 14.3], [3.47, 6.139, 19.725], [8.026, 8.481, 12.606], [6.064, 5.416, 14.084]]}, "notes_on_the_results": {"known_limit": "Where our DFT code holds a lanthanide's 4f shell in the core, it uses pslibrary's PAW files with an added f projector. That projector was set by agreement with VASP, so a repeat in VASP isn't wholly independent. "}, "run_times": ["melt and quench of 2 cells with the learned potential PET-MAD, 64 runs (161 atoms): 2,037 to 5,938 s each on 4 vCPUs (AMD EPYC, Intel Xeon).", "r²SCAN relaxation in our DFT code, 127 runs (161 atoms): 320 to 2,757 s each on 16 vCPUs (AMD EPYC, Intel Xeon).", "HSE06 single point in our DFT code, 4 runs (161 atoms): 553 to 1,303 s each on 16 vCPUs (AMD EPYC, Intel Xeon)."]}